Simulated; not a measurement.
{"formula": "NH4Zr2(PO4)3", "space_group": "R3c", "property": "effective masses", "method": {"name": "r²SCAN without spin–orbit coupling or phonons, as the bare bands' conductivity masses, averaged over each edge's carriers at 300 K", "program": "The DFT code and BoltzTraP2 26.3.1"}, "notes": ["A carrier's mass is the harmonic mean over directions.", "The distance to the next band is the least at one k-point, among the states within 0.1 eV of the edge.", "Coordinates of k are in the reciprocal axes of the conventional cell.", "The remaining notes are on the crystal's structure and ground state.", "The gap in r²SCAN is typically 20 to 30% too narrow, by our tests."], "caution": "Some of these results are doubtful; see the notes after them.", "values": {"electron_mass_mₑ": 5.6, "electron_masses_by_direction_mₑ": {"in the ab plane": 7.3, "along c": 3.8}, "electron_density_of_states_mass_mₑ": 6.2, "effective_density_of_conduction_states_at_300_K_per_cm3": 3.8e+20, "conduction_bottom_at": "near k = (0, 0, 0.77)", "distance_to_the_next_conduction_band_eV": 0.0, "hole_mass_mₑ": 3.0, "hole_masses_by_direction_mₑ": {"in the ab plane": 2.4, "along c": 6.3}, "hole_density_of_states_mass_mₑ": 2.9, "effective_density_of_valence_states_at_300_K_per_cm3": 1.3e+20, "valence_top_at": "Γ", "distance_to_the_next_valence_band_eV": 0.0}, "structure": {"cell": {"a": 8.699, "c": 24.549}, "sites": [["N", "6a", 0, 0, 0.001], ["H", "6a", 0, 0, 0.0425], ["H", "18b", 0.0662, 0.1266, 0.4862], ["Zr", "6a", 0, 0, 0.1561], ["Zr", "6a", 0, 0, 0.3536], ["P", "18b", 0.0026, 0.2863, 0.2542], ["O", "18b", 0.026, 0.2029, 0.9047], ["O", "18b", 0.057, 0.2147, 0.2055], ["O", "18b", 0.16, 0.4664, 0.2705], ["O", "18b", 0.1723, 0.4523, 0.9702]], "relaxed_in": "r²SCAN", "starting_structure": "a calculated one from the Materials Project"}, "ground_state": {"method": "r²SCAN", "program": "dft", "energy_above_hull_meV_per_atom": 0, "magnetic_order": "none"}, "notes_on_the_results": {"on_the_method": {"known_error": "We have no test on bands as narrow as its electrons' and holes', whose masses depend strongly on the functional, and whose real carriers often hop as small polarons."}}, "run_times": {"this_property": ["r²SCAN single point with band energies, 6 runs (44 atoms, 25 k-points): from 10 s (bands at 27 k-points) to 5.0 min (bands at 320 k-points) on 16 vCPUs, summing to 13 min.", "r²SCAN single point with band energies (44 atoms, 25 k-points, bands at 1 k-point): 28 s on 4 vCPUs (Intel Xeon).", "BoltzTraP2, band interpolation and Boltzmann transport (44 atoms, 18 bands, 294 irreducible k-points): 15 s on 4 vCPUs (Intel Xeon).", "Together these used 3.6 vCPU-hours."]}}